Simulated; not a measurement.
{"formula": "NaEuCr2O8", "space_group": "I-4", "property": "magnetic ground state among collinear orders", "method": {"name": "r²SCAN", "program": "dft", "known_error": "On compounds whose moments are Eu's in our tests, it told rightly whether a magnet has a net moment or is an antiferromagnet in 40 of 65, gave a net moment to 25 of the 51 antiferromagnets, and gave moments to all 6 that have no magnetic order. Its competing phases and elements may have used any of our builds. Put on one zero, their energies agreed within 0.13 meV per atom in nine of ten, but about one magnetic run in fifty ended in another state."}, "notes": ["The moments are spins alone, and a site's is that within a sphere whose radius is about 0.4 of its atom's shortest bond.", "r²SCAN puts Eu's filled 4f levels too high, which narrows the gap of a compound of divalent Eu or closes it, and its volume can be 5% too small. It also binds trivalent Eu too weakly, by about 0.6 eV for each Eu atom beyond its usual error, in our test against measurement.", "Beside the open 4f shell of trivalent Ce, Eu or Yb, the gap in r²SCAN usually opens at the 4f levels, and was 4 to 8 times too narrow in our tests on five oxides."], "caution": "Some of these results are doubtful; see the notes after them.", "structure": {"cell": {"a": 5.06, "c": 11.547}, "sites": [["Na", "2a", 0, 0, 0], ["Eu", "2c", 0, 0.5, 0.25], ["Cr", "2b", 0, 0, 0.5], ["Cr", "2d", 0, 0.5, 0.75], ["O", "8g", 0.1181, 0.2399, 0.419], ["O", "8g", 0.1273, 0.7437, 0.8261]], "relaxed_in": "r²SCAN", "starting_structure": "a calculated one, made by putting other elements into a structure from the Materials Project or the Crystallography Open Database and relaxing it with the learned potential PET-OMat"}, "values": {"magnetic_order": "ferromagnetic", "kind_of_order_is_decided_in_this_method": false, "net_moment_μB_per_formula_unit": 6.0, "magnetisation_T": 0.47, "site_moments_μB": {"Eu": 6.01}, "list_of_orders": [{"order": "parallel spins", "energy_meV_per_magnetic_atom": 0}, {"order": "spins opposed in none of the Eu–Eu pairs at 5.06 Å and all at 6.79 Å", "energy_meV_per_magnetic_atom": 0.9}, {"order": "spins opposed in half of the Eu–Eu pairs at 5.06 Å and half at 6.79 Å", "energy_meV_per_magnetic_atom": 2.1}, {"order": "spins opposed in all of the Eu–Eu pairs at 5.06 Å and half at 6.79 Å", "energy_meV_per_magnetic_atom": 3.0}]}, "ground_state": {"method": "r²SCAN", "program": "dft", "energy_above_hull_meV_per_atom": 21}, "notes_on_the_results": {"notes": ["By their coarse meshes of k-points, the list's energies can be several meV off.", "The crystal lies 21 meV per atom above another structure of this formula, one built by analogy with a form of NaLaCr₂O₈, in space group I-4m2.", "Its Eu has a moment of about 6 μB, which marks it as trivalent, or nearly so. The real trivalent ion has no moment in its ground state, since its orbital moment, which is left out here, cancels its spin. r²SCAN also puts its one empty majority-spin 4f level at or just above the Fermi level, which closes any real gap or makes it far too narrow.", "The magnetic order is undecided, since the lowest states are too close to rank with confidence. One of them has opposed spins and no net moment, and the values are for another.", "This is the lowest state found from nine collinear starts. The list's distances and energies, per Eu, are from rougher runs with fewer k-points, on the structure relaxed from parallel spins. With the full k-points, and relaxed only where that promised a gain, the best other state lies 0.9 meV per Eu higher."]}}